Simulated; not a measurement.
{"formula": "MnTiO3", "space_group": "R-3", "property": "relaxed structure and ground state", "method": {"name": "optB86b-vdW", "program": "VASP 6.6.1", "in_general": "The crystal is relaxed with density functional theory in VASP, a plane-wave PAW code, using optB86b-vdW, a nonlocal van der Waals functional, with spin. DFT starts from a learned potential's guess (PET-MAD or PET-OMat) where that lies near the starting structure, and from the starting structure too where the guess goes far. A few collinear magnetic orders are tried wherever a moment survives, and the relaxation keeps the starting symmetry unless such an order lowers it. All this is at 0 K, for perfectly ordered crystals, without zero-point energy, spin–orbit coupling or a Hubbard U. VASP gives the energies, forces and stresses, and our own optimiser moves the atoms and the cell, with the stress corrected for the finite cutoff.", "caveats": ["This functional's exchange is a GGA's, which makes a magnetic insulator's gap far too narrow, or closes it. In our test rev-vdW-DF2 gave NiCl₂ 1.0 eV, where HSE06 gave 4.2."]}, "notes": ["This functional's exchange is a GGA's, which makes a magnetic insulator's gap far too narrow, or closes it. In our test rev-vdW-DF2 gave NiCl₂ 1.0 eV, where HSE06 gave 4.2."], "structure": {"cell": {"a": 5.107, "c": 14.171}, "sites": [["Mn", "6c", 0, 0, 0.1429], ["Ti", "6c", 0, 0, 0.3531], ["O", "18f", 0.0158, 0.3713, 0.9214]], "relaxed_in": "optB86b-vdW", "starting_structure": "a measured one from the Crystallography Open Database", "before_relaxation": {"space_group": "R-3", "cell": {"a": 5.139, "c": 14.286}, "sites": [["Mn", "6c", 0, 0, 0.1398], ["Ti", "6c", 0, 0, 0.3522], ["O", "18f", 0.0133, 0.3759, 0.9241]]}}, "values": {"volume_Å3_per_atom": 10.67, "density_g_per_cm3": 4.69, "formation_energy_eV_per_atom": -2.591, "band_gap_eV": 1.24, "least_direct_gap_eV": 1.36, "magnetic_order": "antiferromagnetic", "net_spin_moment_μB_per_formula_unit": 0.0, "largest_atomic_spin_moment_μB": 3.88}, "measured": ["Measured at an unlisted temperature: a = 5.139 Å and c = 14.286 Å (Liferovich and Mitchell, Physics and Chemistry of Minerals, 2005; COD 9007384). The relaxed volume is 2.0% smaller. In the measured cell, the relaxed fractional coordinates put every atom within 0.05 Å of its measured place."], "notes_on_the_results": {"notes": ["Relaxed MnTiO₃: space group R-3, 10 atoms in the primitive cell, 10.67 Å³ per atom, 4.69 g/cm³", "Neighbours: Mn has 6 O (3 at 2.07 and 3 at 2.23 Å) [MnO₆ octahedron, angles 75 to 102°]. Ti has 6 O (3 at 1.89 and 3 at 2.10 Å) [TiO₆ octahedron, uneven bonds, angles 81 to 102°]. O has 2 Ti at 1.89 and 2.10 Å and 2 Mn at 2.07 and 2.23 Å. The shortest Mn–Ti distance is 2.98 Å, Ti–Ti 3.00 Å and Mn–Mn 3.02 Å.", "Formation energy: −2.591 eV per atom, from antiferromagnetic γ-Mn (space group I4/mmm, not its usual form), ω-Ti (space group P6/mmm; optB86b-vdW puts this form 11 meV per atom lower than hcp Ti) and O₂ molecules.", "Magnetism: antiferromagnetic, with no net moment. Spins are opposed in all of the Mn–Mn pairs at 3.02 Å and in all at 4.05 Å. The spins form alternating (012) layers, 1.6 to 2.1 Å apart. The moments within atomic spheres, whose radii are about 0.4 of each atom's shortest bond and so grow with it, are Mn ±3.88 μB.", "This is the lowest state found from eight collinear starts. On the structure relaxed from parallel spins, rougher runs with fewer k-points give the states these energies in meV per Mn, by the share of Mn–Mn pairs that are opposed: this order (all at 3.06 Å and all at 3.95 Å), −74; all at 3.06 Å and none at 3.95 Å, −69; 2/3 at 3.06 Å and none at 3.95 Å, −59; 2/3 at 3.06 Å and all at 3.95 Å, −53; parallel, 0. With each relaxed and with the full k-points, this state lies 80 meV per Mn below parallel spins. The list leaves out further states, from −39 up.", "Band gap (optB86b-vdW): 1.24 eV, indirect, from a point near k = (0.42, −0.04, 0.77) to the zone-boundary point k = (0, 0.5, 1). The least direct gap is 1.36 eV, at a point near k = (0.5, −0.09, 0.73). Here k is in the reciprocal axes of the conventional cell."]}, "run_times": {"this_calculation": ["VASP, optB86b-vdW single point, 7 runs (10 atoms, spin-polarised): from 55 s (50 k-points, light settings) to 3.0 min (6×6×6 k-mesh) on 16 vCPUs, summing to 11 min.", "VASP, optB86b-vdW single point, 6 runs (20 atoms, spin-polarised, light settings): from 84 s (49 k-points) to 4.0 min (64 k-points) on 32 vCPUs, summing to 17 min.", "The learned potential PET-OMat, finite-difference Hessian to precondition DFT's relaxation, 3 runs (10 atoms): 9 to 14 s each on 4 vCPUs (Intel Xeon), summing to 34 s.", "VASP, optB86b-vdW relaxation, 3 runs (10 atoms, spin-polarised): from 2.5 min (50 k-points, 4 steps) to 4.2 min (4×4×4 k-mesh, 4 steps) on 16 vCPUs, summing to 10 min.", "VASP, optB86b-vdW single point with band energies (10 atoms, 6×6×6 k-mesh, bands at 173 k-points, spin-polarised): 6.0 min on 16 vCPUs (AMD EPYC).", "Together these used 16 vCPU-hours."]}}